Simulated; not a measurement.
{"formula": "YAlTiO5", "space_group": "Pbam", "property": "band gap under pressure", "method": {"name": "r²SCAN, from cells of slightly less and more volume with the shape and atoms relaxed, at 0 K", "program": "dft", "known_error": "In our tests of r²SCAN on nine mostly stiff crystals without moments, the gap's dE/d ln V was on average 1.0 eV from the measured one and its dE/dP 7 meV per GPa, though a soft crystal's error per GPa can be many times that."}, "notes": ["The remaining notes are on the crystal's structure and ground state.", "In a wide-gap oxide of Ti, V, Nb, Ta, Mo or W, the gap in r²SCAN is typically 0 to 15% below the measured edge of absorption, by our tests."], "caution": "Some of these results are doubtful; see the notes after them.", "values": {"gap_slope_with_pressure_meV_per_GPa": 7.1, "gap_slope_with_log_volume_eV": -1.32, "least_direct_gap_slope_with_log_volume_eV": -0.42, "hydrostatic_bulk_modulus_GPa": 185}, "structure": {"cell": {"a": 7.351, "b": 8.407, "c": 5.659}, "sites": [["Y", "4g", 0.1411, 0.3296, 0], ["Al", "4e", 0, 0, 0.243], ["Ti", "4h", 0.1236, 0.6464, 0.5], ["O", "4f", 0, 0.5, 0.2775], ["O", "4g", 0.1599, 0.0583, 0], ["O", "4h", 0.1496, 0.0723, 0.5], ["O", "8i", 0.1084, 0.7945, 0.2511]], "relaxed_in": "r²SCAN", "starting_structure": "a guess, made by putting other elements into another crystal's structure, and relaxing or resizing it with learned potentials"}, "ground_state": {"method": "r²SCAN", "program": "dft", "energy_above_hull_meV_per_atom": 0, "band_gap_eV": 3.93, "magnetic_order": "none"}, "notes_on_the_results": {"notes": ["With 2% less and more volume (steps of 0.02 in ln V), and the shape and atoms relaxed, the pressure changes by +3.85 and −3.56 GPa, which is a bulk modulus of 185 GPa. Each 1% of volume changes a by 0.51%, b by 0.23% and c by 0.26%.", "The r²SCAN gap changes by +27 meV when squeezed and by −26 meV when stretched, so dE/d ln V is −1.32 eV and dE/dP is 7.1 meV per GPa.", "The least direct gap changes by +7 meV when squeezed and by −9 meV when stretched, so its dE/d ln V is −0.42 eV and its dE/dP is 2.3 meV per GPa.", "A slope of under 1 eV in the volume is within the method's error, so even its sign is unsure."]}, "run_times": {"this_property": ["r²SCAN relaxation in a fixed cell, 6 runs (32 atoms, 120 k-points): from 21 s to 41 s (both of those: 3 steps) on 16 vCPUs (AMD EPYC), summing to 2.9 min.", "r²SCAN single point with band energies, 3 runs (32 atoms, 24 k-points): from 9 s (bands at 48 k-points) to 11 s (bands at 47 k-points) on 16 vCPUs (AMD EPYC), summing to 31 s.", "Together these used 54 vCPU-minutes."]}}